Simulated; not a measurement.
{"formula": "C15H11NOS2", "space_group": "P-1", "property": "electric field gradients and quadrupole couplings", "method": {"name": "r²SCAN+rVV10", "program": "dft", "known_error": "In our tests on 74 crystals, 83 quadrupole couplings of various elements lay typically 10% from the measured ones, and within 25% four times in five, though small ones can be far off."}, "notes": ["The gradients are for atoms at rest. Vzz is the tensor's principal value of largest size. A coupling is the size of eQVzz/h, for the isotope's tabulated quadrupole moment Q (Stone, IAEA, INDC(NDS)-0833, 2021). A site's number counts its element's sites in the structure's order.", "Our tests had no ²H, and no ¹⁴N in a molecule. Where water or a CH₃, NH₃ or NH₄ group turns, a measured coupling is an average, and can be far smaller.", "The remaining notes are on the crystal's structure and ground state.", "In a crystal of molecules, the gap in r²SCAN+rVV10 was typically 35 to 45% narrower than by G₀W₀ in our tests."], "caution": "Some of these results are doubtful; see the notes after them.", "structure": {"cell": {"a": 5.542, "b": 9.475, "c": 12.05, "alpha": 85.32, "beta": 88.01, "gamma": 85.29}, "sites": [["C", "2i", 0.0169, 0.201, 0.4017], ["C", "2i", 0.0219, 0.3331, 0.4615], ["C", "2i", 0.0248, 0.9485, 0.2957], ["C", "2i", 0.1744, 0.0099, 0.6374], ["C", "2i", 0.1777, 0.8839, 0.5856], ["C", "2i", 0.2135, 0.1583, 0.3331], ["C", "2i", 0.2181, 0.0342, 0.2796], ["C", "2i", 0.2845, 0.3256, 0.0166], ["C", "2i", 0.2703, 0.7599, 0.877], ["C", "2i", 0.3, 0.6996, 0.2731], ["C", "2i", 0.3626, 0.4026, 0.1013], ["C", "2i", 0.3652, 0.569, 0.2172], ["C", "2i", 0.3511, 0.8341, 0.9608], ["C", "2i", 0.4295, 0.2084, 0.9866], ["C", "2i", 0.414, 0.6407, 0.8469], ["H", "2i", 0.0936, 0.4187, 0.4071], ["H", "2i", 0.14, 0.3144, 0.5332], ["H", "2i", 0.1583, 0.6307, 0.5083], ["H", "2i", 0.1162, 0.3599, 0.9755], ["H", "2i", 0.1006, 0.7923, 0.837], ["H", "2i", 0.3246, 0.0766, 0.6253], ["H", "2i", 0.2409, 0.9257, 0.9876], ["H", "2i", 0.3304, 0.8531, 0.5316], ["H", "2i", 0.3656, 0.2235, 0.3216], ["H", "2i", 0.3712, 0.0041, 0.2257], ["H", "2i", 0.3745, 0.149, 0.9199], ["O", "2i", 0.4282, 0.7388, 0.3425], ["N", "2i", 0.2423, 0.5216, 0.1401], ["S", "2i", 0.0248, 0.7914, 0.2261], ["S", "2i", 0.3613, 0.5261, 0.7483]], "relaxed_in": "r²SCAN+rVV10", "starting_structure": "a measured one from the Crystallography Open Database"}, "values": {"sites": {"C1": {"Vzz_1e21_V_per_m2": 3.27, "asymmetry": 0.24}, "C2": {"Vzz_1e21_V_per_m2": 0.7, "asymmetry": 0.38}, "C3": {"Vzz_1e21_V_per_m2": -2.52, "asymmetry": 0.28}, "C4": {"Vzz_1e21_V_per_m2": 3.05, "asymmetry": 0.19}, "C5": {"Vzz_1e21_V_per_m2": 2.77, "asymmetry": 0.07}, "C6": {"Vzz_1e21_V_per_m2": 2.74, "asymmetry": 0.11}, "C7": {"Vzz_1e21_V_per_m2": 2.84, "asymmetry": 0.21}, "C8": {"Vzz_1e21_V_per_m2": 3.02, "asymmetry": 0.26}, "C9": {"Vzz_1e21_V_per_m2": 2.62, "asymmetry": 0.34}, "C10": {"Vzz_1e21_V_per_m2": 3.26, "asymmetry": 0.51}, "C11": {"Vzz_1e21_V_per_m2": -2.2, "asymmetry": 0.47}, "C12": {"Vzz_1e21_V_per_m2": -1.97, "asymmetry": 0.12}, "C13": {"Vzz_1e21_V_per_m2": 2.93, "asymmetry": 0.09}, "C14": {"Vzz_1e21_V_per_m2": 2.77, "asymmetry": 0.12}, "C15": {"Vzz_1e21_V_per_m2": -2.56, "asymmetry": 0.1}, "H1": {"Vzz_1e21_V_per_m2": 2.81, "asymmetry": 0.04, "isotope": "2H", "quadrupole_coupling_size_MHz": 0.194, "highest_NQR_line_MHz": 0.148}, "H2": {"Vzz_1e21_V_per_m2": 2.72, "asymmetry": 0.03, "isotope": "2H", "quadrupole_coupling_size_MHz": 0.188, "highest_NQR_line_MHz": 0.142}, "H3": {"Vzz_1e21_V_per_m2": 2.81, "asymmetry": 0.04, "isotope": "2H", "quadrupole_coupling_size_MHz": 0.194, "highest_NQR_line_MHz": 0.148}, "H4": {"Vzz_1e21_V_per_m2": 2.74, "asymmetry": 0.06, "isotope": "2H", "quadrupole_coupling_size_MHz": 0.19, "highest_NQR_line_MHz": 0.145}, "H5": {"Vzz_1e21_V_per_m2": 2.84, "asymmetry": 0.07, "isotope": "2H", "quadrupole_coupling_size_MHz": 0.196, "highest_NQR_line_MHz": 0.151}, "H6": {"Vzz_1e21_V_per_m2": 2.79, "asymmetry": 0.06, "isotope": "2H", "quadrupole_coupling_size_MHz": 0.193, "highest_NQR_line_MHz": 0.147}, "H7": {"Vzz_1e21_V_per_m2": 2.89, "asymmetry": 0.06, "isotope": "2H", "quadrupole_coupling_size_MHz": 0.2, "highest_NQR_line_MHz": 0.153}, "H8": {"Vzz_1e21_V_per_m2": 2.84, "asymmetry": 0.07, "isotope": "2H", "quadrupole_coupling_size_MHz": 0.196, "highest_NQR_line_MHz": 0.15}, "H9": {"Vzz_1e21_V_per_m2": 2.87, "asymmetry": 0.06, "isotope": "2H", "quadrupole_coupling_size_MHz": 0.199, "highest_NQR_line_MHz": 0.152}, "H10": {"Vzz_1e21_V_per_m2": 2.89, "asymmetry": 0.06, "isotope": "2H", "quadrupole_coupling_size_MHz": 0.2, "highest_NQR_line_MHz": 0.153}, "H11": {"Vzz_1e21_V_per_m2": 2.9, "asymmetry": 0.06, "isotope": "2H", "quadrupole_coupling_size_MHz": 0.2, "highest_NQR_line_MHz": 0.153}, "O": {"Vzz_1e21_V_per_m2": -14.8, "asymmetry": 0.03, "isotope": "17O", "quadrupole_coupling_size_MHz": 9.16, "highest_NQR_line_MHz": 2.75}, "N": {"Vzz_1e21_V_per_m2": -8.32, "asymmetry": 0.2, "Vzz_axis": "at 55° to its shortest bond (to C)", "isotope": "14N", "quadrupole_coupling_size_MHz": 4.11, "highest_NQR_line_MHz": 3.29}, "S1": {"Vzz_1e21_V_per_m2": 18.1, "asymmetry": 0.97, "isotope": "33S", "quadrupole_coupling_size_MHz": 30.4, "highest_NQR_line_MHz": 17.4}, "S2": {"Vzz_1e21_V_per_m2": 15.7, "asymmetry": 0.64, "isotope": "33S", "quadrupole_coupling_size_MHz": 26.3, "highest_NQR_line_MHz": 14.0}}}, "ground_state": {"method": "r²SCAN+rVV10", "program": "dft", "energy_above_hull_meV_per_atom": 196, "magnetic_order": "none"}, "notes_on_the_results": {"notes": ["By Löwdin's projections, N's p orbital along the axis of Vzz holds 1.57 electrons, and the two across it 1.15 each on average. These counts move charge from anions to cations, so they compare only between sites with like neighbours, and to about 0.03 electron. In our tests such counts followed large changes of a gradient, but not always those of about 10%.", "Where the asymmetry is near 1, Vzz's sign and axis say little.", "The remaining notes are on the crystal's structure and ground state.", "Its volume ends 8% smaller than in the measured structure from which it began. The calculation leaves out thermal and zero-point expansion."]}, "run_times": {"this_property": ["r²SCAN+rVV10 single point with electric field gradients (60 atoms, 64 k-points): 23 s on 16 vCPUs (Intel Xeon).", "r²SCAN+rVV10 single point (60 atoms, 64 k-points): 67 s on 16 vCPUs (Intel Xeon).", "Together these used 24 vCPU-minutes."]}}